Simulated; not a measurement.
{"material": "amorphous SiO₂/largely crystalline HfO₂ with an oxide layer of 50% B and 50% Sr", "family": "dipole layers between amorphous silica and largely crystalline hafnia", "design": {"dopant": "B", "codopant": "Sr", "share": 50}, "added_cations_1e14_per_cm2": {"B": 3.63, "Sr": 3.63}, "method": "Learned potentials made this structure. NEP89 quenched the two films, and PET-MAD relaxed them, and then, with every mass set to 25 u, melted the middle of the stack at 5000 K, held it at 3200 K for 4.5 ps, cooled it to 1400 K in 9 ps and then to 100 K, and relaxed it. r²SCAN at 500 eV (PAW, Γ point, dipole correction) then relaxed it for up to 12 steps, towards 0.12 eV/Å. Atoms tagged 0 stayed where the potentials put them, and those tagged 2 moved as one body. The undoped stacks' and crystalline oxides' values were calculated beforehand in the DFT code, with the same PAW files. A threshold shift is the vacuum step of a blank, which is the same stack with a layer of HfO₂, less this stack's.", "check_against_measurements": "This method missed its check: for six elements, differences between mean shifts were 0.32 V off, where 0.25 was allowed and predicting no change gives 0.44. That supports a large change's direction, and not its size. The other quantities are unchecked. No measured shift was compared for B. Measured with Sr alone, in other stacks: the most negative of five caps of unknown dose (Kirsch et al., Applied Physics Letters, 2008), whose shifts were 0.25 to 0.6 V in size (Sivasubramani et al., VLSI Symposium 2007).", "limits": "There is no silicon channel, gate metal or fixed charge, and the layer was put at the interface by hand. The potentials have no explicit long-range electrostatics. PET-MAD's energies favour large dipoles more than r²SCAN's do, so it probably exaggerates differences between layers. The slab's free faces can set its gap. The melt's height is fixed by an assumed volume for each oxide, which the added thickness mostly repeats.", "note": "This is one small glass. Its step scatters from glass to glass by 0.6 to 1.2 V, depending on the layer, so only the mean of many is a prediction. A state's shares are as the DFT code divides it among the atoms, and another division would give other shares.", "zero_of_the_shifts": "The blank only adds HfO₂ to HfO₂, which should shift nothing, yet its vacuum step lies 0.26 ± 0.05 V from that of the stack with no layer, for an unknown cause. So the zero of these shifts is unsure by about that much, and those from the blank were mostly more negative than the measured ones.", "threshold_shift_of_all_cells_V": {"mean": -0.779, "standard_error": 0.09, "cells": 127, "mean_from_the_stack_with_no_layer": -0.516}, "r2SCAN": {"vacuum_step_hafnia_less_silica_eV": -1.662, "slab_gap_eV": 3.904, "highest_filled_state_shares": {"Si": 0.01, "O": 0.93, "Hf": 0.05, "Sr": 0.01, "B": 0.0}, "lowest_empty_state_shares": {"Si": 0.0, "O": 0.39, "Hf": 0.61, "Sr": 0.0, "B": 0.0}, "threshold_shift_V": -0.43, "largest_force_left_eV_per_angstrom": 0.101, "dopants": {"B": {"effective_coordination_number": 2.74, "oxygen_bond_angstrom": 1.348, "share_of_its_oxygens_on_Si": 0.2, "share_of_its_oxygens_on_Hf": 0.5}, "Sr": {"effective_coordination_number": 5.77, "oxygen_bond_angstrom": 2.542, "share_of_its_oxygens_on_Si": 0.2, "share_of_its_oxygens_on_Hf": 0.85}}, "Si_O_Si_bridges": 45, "oxygens_on_one_Si": 6, "O_O_bonds": 0}, "structure_from_the_learned_potentials": {"cell_angstrom": [10.5, 10.5, 29.0], "elements": "Si O Si Si Si O O O O Si O O Si O O O O O Si O O Si O O Si Si O Si O Si O O O O Si O O Si O Si O O O Si Si O Si Si Si O Si O O O Si O O O O O O O O Si O O O O O Si O O O Hf Hf Hf Hf Hf Hf O Hf O Hf O O O O O Hf Hf O O O O Hf O O O Hf O O O O O Hf O O O O Hf Hf Hf Hf O O O O O O O O Hf O Hf O O O Hf O O O O Hf O O O O Hf O Hf O O Hf O O Sr O O B O B Sr B O O O O Sr O O B Sr", "tags": "111101100011101111100011001001100010010001111001001111000110010000110111121221211111212122211222211112121211212212112211112112211122112222221222111111111111111111", "positions_angstrom": [[1.041, 6.208, 12.045], [7.731, 1.332, 12.334], [4.932, 8.768, 10.521], [2.492, 7.59, 9.535], [8.864, 7.868, 6.415], [10.183, 2.141, 11.779], [1.66, 5.771, 13.451], [5.533, 2.681, 6.753], [7.373, 4.471, 6.113], [2.384, 2.802, 8.968], [3.673, 9.598, 15.559], [9.124, 3.762, 10.185], [5.086, 7.41, 13.439], [10.433, 10.126, 8.643], [5.215, 10.37, 10.626], [8.692, 1.104, 9.861], [8.428, 8.169, 10.717], [3.197, 1.618, 9.749], [7.617, 7.555, 9.43], [9.747, 3.645, 5.464], [7.304, 3.575, 8.557], [9.928, 2.061, 5.844], [3.354, 8.872, 10.029], [8.692, 8.714, 13.546], [4.35, 5.27, 8.872], [6.373, 3.944, 7.263], [9.776, 10.086, 11.715], [0.784, 9.171, 7.631], [3.167, 4.187, 8.753], [5.034, 4.22, 13.745], [0.273, 4.867, 11.613], [6.188, 0.344, 5.734], [8.029, 0.079, 7.579], [1.421, 7.861, 8.317], [0.0, 3.473, 10.911], [2.064, 2.247, 7.505], [4.922, 0.519, 8.086], [5.566, 3.664, 11.07], [10.311, 8.581, 6.494], [8.949, 4.845, 6.245], [3.718, 6.763, 8.952], [10.432, 7.41, 12.319], [1.887, 6.772, 10.788], [8.441, 4.602, 9.055], [4.722, 1.057, 9.635], [1.906, 10.106, 6.948], [2.13, 1.106, 6.371], [9.071, 1.004, 11.432], [5.07, 1.144, 6.586], [5.334, 5.141, 7.604], [7.451, 2.794, 13.049], [3.635, 7.682, 14.127], [5.565, 2.348, 10.141], [7.77, 5.953, 9.608], [7.746, 10.481, 5.973], [3.649, 1.097, 5.788], [9.071, 6.394, 5.74], [5.204, 4.98, 10.215], [4.498, 3.631, 12.311], [9.815, 1.931, 7.473], [0.899, 1.515, 5.373], [7.024, 3.783, 11.818], [9.45, 4.824, 7.802], [9.256, 0.728, 8.412], [8.181, 7.773, 7.9], [7.981, 8.925, 5.534], [4.042, 4.072, 15.008], [5.396, 5.794, 13.524], [8.751, 1.072, 5.256], [9.289, 8.573, 12.052], [6.093, 8.122, 9.544], [1.089, 3.1, 9.818], [1.684, 2.434, 16.023], [7.069, 9.224, 23.314], [5.165, 7.792, 18.317], [8.819, 6.64, 22.216], [5.317, 1.388, 22.213], [3.782, 5.082, 19.479], [5.317, 6.638, 22.217], [10.092, 6.228, 17.87], [7.021, 5.382, 19.613], [8.747, 3.027, 13.997], [7.506, 9.496, 15.045], [5.289, 6.545, 20.134], [1.816, 0.019, 23.684], [7.244, 1.48, 18.029], [0.072, 5.232, 21.736], [1.781, 2.916, 13.154], [0.068, 9.227, 23.315], [1.817, 6.638, 22.22], [0.064, 10.481, 21.731], [1.816, 5.958, 19.894], [1.802, 0.855, 19.956], [3.566, 10.476, 21.729], [0.068, 3.975, 23.317], [7.069, 2.501, 21.925], [1.815, 2.825, 23.741], [7.065, 6.837, 18.174], [8.921, 7.807, 18.22], [3.093, 3.611, 18.402], [8.869, 6.529, 20.126], [8.819, 8.076, 23.742], [0.384, 3.368, 18.844], [5.317, 0.017, 23.686], [7.021, 0.31, 19.626], [0.069, 7.757, 21.925], [3.366, 8.701, 18.728], [9.044, 2.838, 16.294], [8.816, 0.018, 23.69], [3.746, 10.445, 19.551], [8.819, 1.389, 22.215], [3.568, 9.224, 23.314], [10.431, 10.329, 19.598], [1.818, 8.078, 23.744], [5.274, 1.28, 20.139], [8.76, 8.566, 16.332], [7.07, 10.474, 21.73], [3.567, 7.751, 21.928], [5.686, 8.825, 16.646], [8.501, 9.394, 19.408], [5.651, 9.385, 19.464], [9.027, 2.441, 18.228], [0.067, 2.509, 21.922], [1.852, 2.177, 17.989], [1.55, 0.433, 13.462], [7.069, 7.751, 21.926], [8.815, 5.267, 23.687], [2.043, 4.124, 14.872], [8.912, 1.304, 20.091], [4.018, 6.207, 17.872], [5.318, 2.825, 23.739], [3.564, 5.224, 21.734], [10.438, 5.193, 19.531], [5.606, 4.139, 19.088], [7.065, 5.225, 21.732], [3.567, 2.502, 21.926], [5.316, 5.266, 23.689], [3.566, 3.973, 23.317], [8.819, 2.826, 23.743], [1.815, 1.39, 22.212], [8.511, 4.113, 19.192], [5.318, 8.076, 23.74], [7.068, 3.973, 23.315], [1.818, 5.268, 23.696], [4.992, 7.918, 11.889], [10.28, 6.832, 14.886], [1.667, 8.388, 15.307], [0.007, 0.95, 17.911], [2.973, 8.549, 14.964], [3.503, 0.972, 17.878], [8.796, 2.194, 15.135], [1.869, 7.195, 17.535], [1.659, 1.651, 13.235], [8.65, 0.818, 15.05], [0.292, 8.724, 18.577], [1.249, 5.349, 16.038], [5.82, 0.239, 15.373], [5.209, 2.576, 17.085], [6.254, 8.219, 14.153], [6.25, 3.156, 14.134], [5.017, 9.747, 15.845], [0.531, 0.031, 15.606]]}, "structure_after_r2SCAN": {"cell_angstrom": [10.5, 10.5, 29.0], "elements": "Si O Si Si Si O O O O Si O O Si O O O O O Si O O Si O O Si Si O Si O Si O O O O Si O O Si O Si O O O Si Si O Si Si Si O Si O O O Si O O O O O O O O Si O O O O O Si O O O Hf Hf Hf Hf Hf Hf O Hf O Hf O O O O O Hf Hf O O O O Hf O O O Hf O O O O O Hf O O O O Hf Hf Hf Hf O O O O O O O O Hf O Hf O O O Hf O O O O Hf O O O O Hf O Hf O O Hf O O Sr O O B O B Sr B O O O O Sr O O B Sr", "tags": "111101100011101111100011001001100010010001111001001111000110010000110111121221211111212122211222211112121211212212112211112112211122112222221222111111111111111111", "positions_angstrom": [[1.021, 6.293, 12.023], [7.773, 1.391, 12.362], [4.947, 8.808, 10.514], [2.509, 7.615, 9.522], [8.864, 7.868, 6.415], [10.212, 2.204, 11.782], [1.664, 5.938, 13.439], [5.533, 2.681, 6.753], [7.373, 4.471, 6.113], [2.384, 2.802, 8.968], [3.777, 9.867, 15.403], [9.136, 3.801, 10.189], [5.165, 7.535, 13.461], [10.433, 10.126, 8.643], [5.234, 10.405, 10.618], [8.699, 1.152, 9.854], [8.412, 8.226, 10.694], [3.185, 1.613, 9.748], [7.61, 7.57, 9.424], [9.747, 3.645, 5.464], [7.304, 3.575, 8.557], [9.928, 2.061, 5.844], [3.374, 8.895, 10.01], [8.722, 8.853, 13.5], [4.35, 5.27, 8.872], [6.373, 3.944, 7.263], [9.811, 10.151, 11.652], [0.784, 9.171, 7.631], [3.167, 4.187, 8.753], [5.109, 4.362, 13.738], [0.284, 4.936, 11.603], [6.188, 0.344, 5.734], [8.029, 0.079, 7.579], [1.421, 7.861, 8.317], [0.018, 3.535, 10.91], [2.064, 2.247, 7.505], [4.922, 0.519, 8.086], [5.566, 3.702, 11.072], [10.311, 8.581, 6.494], [8.949, 4.845, 6.245], [3.718, 6.763, 8.952], [10.412, 7.489, 12.277], [1.891, 6.829, 10.78], [8.435, 4.614, 9.054], [4.719, 1.078, 9.63], [1.906, 10.106, 6.948], [2.13, 1.106, 6.371], [9.098, 1.074, 11.424], [5.07, 1.144, 6.586], [5.334, 5.141, 7.604], [7.488, 2.879, 13.037], [3.726, 7.795, 14.191], [5.53, 2.388, 10.143], [7.772, 5.97, 9.613], [7.746, 10.481, 5.973], [3.649, 1.097, 5.788], [9.071, 6.394, 5.74], [5.21, 5.01, 10.213], [4.529, 3.727, 12.341], [9.815, 1.931, 7.473], [0.899, 1.515, 5.373], [7.04, 3.816, 11.778], [9.45, 4.824, 7.802], [9.256, 0.728, 8.412], [8.181, 7.773, 7.9], [7.981, 8.925, 5.534], [4.123, 4.288, 15.012], [5.5, 5.922, 13.498], [8.751, 1.072, 5.256], [9.292, 8.658, 12.003], [6.085, 8.13, 9.538], [1.096, 3.135, 9.817], [1.805, 2.73, 16.06], [7.238, 9.693, 23.307], [5.32, 8.215, 18.291], [8.988, 7.109, 22.208], [5.485, 1.857, 22.205], [3.939, 5.517, 19.482], [5.486, 7.106, 22.209], [10.267, 6.666, 17.869], [7.183, 5.822, 19.612], [8.8, 3.187, 13.932], [7.59, 9.714, 14.975], [5.448, 7.002, 20.126], [1.984, 0.488, 23.676], [7.396, 1.929, 18.021], [0.241, 5.7, 21.729], [1.762, 3.143, 13.199], [0.237, 9.695, 23.308], [1.986, 7.107, 22.212], [0.233, 10.949, 21.724], [1.972, 6.396, 19.88], [1.971, 1.298, 19.946], [3.734, 10.944, 21.721], [0.237, 4.443, 23.31], [7.238, 2.97, 21.918], [1.984, 3.294, 23.733], [7.22, 7.262, 18.172], [9.079, 8.231, 18.223], [3.253, 4.02, 18.431], [9.034, 6.978, 20.119], [8.988, 8.544, 23.735], [0.536, 3.802, 18.832], [5.486, 0.485, 23.678], [7.188, 0.761, 19.616], [0.238, 8.226, 21.917], [3.524, 9.113, 18.741], [9.204, 3.105, 16.22], [8.984, 0.486, 23.682], [3.922, 10.864, 19.544], [8.988, 1.858, 22.207], [3.737, 9.693, 23.306], [10.583, 10.755, 19.592], [1.986, 8.547, 23.736], [5.441, 1.718, 20.133], [8.856, 8.874, 16.312], [7.238, 10.943, 21.722], [3.736, 8.219, 21.92], [5.778, 9.205, 16.587], [8.676, 9.831, 19.413], [5.833, 9.838, 19.386], [9.19, 2.872, 18.19], [0.236, 2.977, 21.915], [2.011, 2.579, 18.026], [1.537, 0.659, 13.494], [7.237, 8.22, 21.918], [8.983, 5.735, 23.679], [2.124, 4.392, 14.887], [9.076, 1.764, 20.072], [4.18, 6.615, 17.865], [5.486, 3.293, 23.732], [3.733, 5.692, 21.726], [10.594, 5.62, 19.524], [5.761, 4.579, 19.126], [7.234, 5.694, 21.724], [3.736, 2.97, 21.918], [5.484, 5.735, 23.682], [3.735, 4.442, 23.309], [8.988, 3.294, 23.735], [1.984, 1.859, 22.204], [8.664, 4.575, 19.114], [5.487, 8.544, 23.732], [7.237, 4.441, 23.307], [1.986, 5.736, 23.688], [5.016, 8.02, 11.914], [10.375, 7.101, 14.907], [1.764, 8.654, 15.268], [0.158, 1.378, 17.933], [3.072, 8.772, 14.908], [3.669, 1.371, 17.871], [8.908, 2.404, 15.096], [2.03, 7.583, 17.516], [1.645, 1.878, 13.272], [8.776, 1.031, 15.063], [0.453, 9.195, 18.492], [1.394, 5.643, 16.065], [5.93, 0.483, 15.135], [5.338, 3.017, 17.127], [6.327, 8.345, 14.179], [6.314, 3.298, 14.134], [5.117, 10.046, 15.688], [0.676, 0.314, 15.712]]}, "run_times": ["melt and quench of 2 cells with the learned potential PET-MAD, 64 runs (162 atoms): 2,868 to 6,389 s each on 4 vCPUs (AMD EPYC).", "r²SCAN relaxation, 128 runs (162 atoms): 114 to 1,656 s each on 16 vCPUs (AMD EPYC, Intel Xeon).", "HSE06 single point, 4 runs (162 atoms): 556 to 766 s each on 16 vCPUs (AMD EPYC, Intel Xeon)."]}